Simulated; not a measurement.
{"formula": "Cd5TeS4", "space_group": "R3m", "property": "orbital make-up of the electronic states", "method": {"name": "r²SCAN+rVV10, with Löwdin's projections of the states", "program": "our DFT code", "known_error": "In our tests on 61 crystals, our DFT code and VASP agreed within 0.05 eV on a centre and 1 point on a share nine times in ten, but another choice of orbitals often changes a share by 10 to 60% of itself, and typically moves a centre by 0.1 eV, or by 0.3 for an early metal's d and 0.7 for a metal's p."}, "notes": ["Our DFT code projects the states on free atoms' orbitals, made orthogonal by Löwdin's method, and our own script averages over energy, so counts and shares are approximate.", "A shell's centre is the mean energy of the middle 80% of its filled states, over all its element's atoms, and its marks are the means around their 10% and 90% points. Its count includes its share of the bonds, so a formally empty shell has one too.", "In our tests against measurement (in arXiv:1505.05245 and arXiv:2007.11150), r²SCAN put the d states of Zn and Cd 1.6 to 3.2 eV too high.", "Energies are from the valence-band top, and states are counted down to −17 eV. A shell may have gaps between its marks, so its centre is a mean and needn't be a level. Weight in a distant band can pull a mark far out, and the centre too.", "The shares of the highest filled and the lowest empty state are means over any states that are degenerate with them. Those within 0.3 eV can differ, since a flatter band nearby can outweigh that state.", "These states are calculated without spin–orbit coupling, which would split Te 5p, and could mix or swap the make-up of the band edges.", "The remaining notes are on the crystal's structure and ground state.", "With spin–orbit coupling a gap in r²SCAN+rVV10 is usually too narrow, so it needn't be nearer the real one than the gap without."], "caution": "Some of these results are doubtful; see the notes after them.", "structure": {"cell": {"a": 4.226, "c": 51.896}, "sites": [["Cd", "3a", 0, 0, 0], ["Cd", "3a", 0, 0, 0.1909], ["Cd", "3a", 0, 0, 0.3966], ["Cd", "3a", 0, 0, 0.5883], ["Cd", "3a", 0, 0, 0.7938], ["Te", "3a", 0, 0, 0.6425], ["S", "3a", 0, 0, 0.0485], ["S", "3a", 0, 0, 0.2399], ["S", "3a", 0, 0, 0.4456], ["S", "3a", 0, 0, 0.8427]], "relaxed_in": "r²SCAN+rVV10", "starting_structure": "a calculated one from the Alexandria database"}, "values": {"filled_shells": {"Cd 4d": {"electrons_per_atom": 10.0, "centre_eV": -8.84, "lower_mark_eV": -9.1, "upper_mark_eV": -8.3}, "Te 5s": {"electrons_per_atom": 1.9, "centre_eV": -11.15, "lower_mark_eV": -11.7, "upper_mark_eV": -7.0}, "Te 5p": {"electrons_per_atom": 5.1, "centre_eV": -2.35, "lower_mark_eV": -5.2, "upper_mark_eV": -0.7}, "S 3p": {"electrons_per_atom": 5.2, "centre_eV": -3.32, "lower_mark_eV": -6.0, "upper_mark_eV": -2.0}}, "shares_within_0.3_eV_of_the_valence_band_top_percent": {"Te 5p": 90, "Cd 4d": 4, "S 3p": 2, "the rest": 3}, "shares_within_0.3_eV_of_the_conduction_band_bottom_percent": {"S 3p": 7, "Te 5p": 4, "Te 5s": 2, "the rest": 86}, "shares_of_the_highest_filled_state_percent": {"Te 5p": 92, "Cd 4d": 4, "S 3p": 2, "the rest": 2}, "shares_of_the_lowest_empty_state_percent": {"Te 5s": 3, "the rest": 96}}, "ground_state": {"method": "r²SCAN+rVV10", "program": "our DFT code", "energy_above_hull_meV_per_atom": 33, "magnetic_order": "none"}, "notes_on_the_results": {"notes": ["The rest of the states lies in shells that aren't named, such as most elements' outer s, or in no orbital, as between the atoms. At the conduction-band bottom it is so large that the named shells are a poor description. Most metals' empty p shells aren't projected on, so their neighbours' counts and shares take in part of that weight.", "The remaining notes are on the crystal's structure and ground state.", "Another structure of this formula, one from the Materials Project in space group I-4m2, lies 10 meV per atom below the crystal.", "In r²SCAN+rVV10, a gap as narrow as this crystal's is often half the real one, or less."]}, "run_times": {"this_property": ["Our DFT code, r²SCAN+rVV10 single point with density of states (10 atoms, 8×8×8 k-mesh, 15×15×15 k-mesh for the density of states): 62 s on 16 vCPUs (AMD EPYC)."]}}